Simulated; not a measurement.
{"formula": "TiTcCoGe", "space_group": "F-43m", "property": "Bader charges", "method": {"name": "r²SCAN, with Bader's analysis of the density", "program": "our DFT code", "known_error": "In our tests on over 100 crystals, our DFT code's and VASP's mean charges of an element differed by 0.01 e in the median, and by about 0.3 e at most, in perchlorates, where our DFT code's match a calculation with all the electrons."}, "notes": ["A Bader charge is not an oxidation state: in a salt it's usually smaller, and in an alloy it also counts how the atoms share the space.", "Our own script averages the atoms' charges, and gives any maximum of the density on a bond between two like atoms of a non-metal or metalloid to those atoms.", "The remaining notes are on the crystal's structure and ground state.", "r²SCAN puts the magnetic metals Cr, Fe and Co too low in energy beside many of their compounds, so one that has been made can seem unstable, most of all where that element is among its competing phases.", "In an intermetallic compound, boride, carbide or silicide of a transition metal, the gap in r²SCAN can be too wide as well as too narrow."], "structure": {"cell": {"a": 5.943}, "sites": [["Ti", "4a", 0, 0, 0], ["Tc", "4c", 0.25, 0.25, 0.25], ["Co", "4d", 0.75, 0.75, 0.75], ["Ge", "4b", 0.5, 0.5, 0.5]], "relaxed_in": "r²SCAN", "starting_structure": "a calculated one from the Open Quantum Materials Database"}, "values": {"mean_charges_e": {"Ti": 1.35, "Tc": -0.71, "Co": -0.46, "Ge": -0.18}, "mean_basin_volumes_Å3": {"Ti": 9.0, "Tc": 16.7, "Co": 12.8, "Ge": 14.0}}, "ground_state": {"method": "r²SCAN", "program": "our DFT code", "energy_above_hull_meV_per_atom": 69, "magnetic_order": "none"}, "run_times": {"this_property": ["Our DFT code, r²SCAN single point with Bader charges (4 atoms, 9×9×9 k-mesh): 12 s on 4 vCPUs (Intel Xeon)."]}}